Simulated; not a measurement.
{"formula": "SrAu2InAl", "space_group": "P4/nmm", "property": "surface energy and work function", "of": {"face": "(1 0 0)", "termination": "SrAu2InAl, with SrAu2InAl at 2.29 Å beneath it as cut"}, "method": {"name": "r²SCAN on a slab", "program": "dft", "known_error": "In our r²SCAN tests, work functions were 0.2 eV too low on average and up to 0.7 (37 faces of 16 crystals), and five elements' mean surface energies within 21% of measurement; compounds' are untested."}, "notes": ["The surface stress is rough: in our test on one face of a metal, it went from 0.8 to 1.9 N/m with the mesh and the thickness.", "The cut breaks 12.0 Sr–Au (3.43 to 3.48 Å), 8.0 Sr–Al (3.53 Å), 4.0 Au–Al (2.60 Å), 4.0 Au–In (2.86 Å), 4.0 In–In (3.24 Å) and 4.0 Sr–In (3.65 Å) bonds per nm², for the two new faces together.", "The slab is bare and stoichiometric. A learned potential (PET-OMat) chose its cut and starting positions, from which r²SCAN relaxed it. A reconstruction may have been missed, and no other thickness was tried.", "The values leave out spin–orbit coupling."], "structure": {"origin_choice": 2, "cell": {"a": 4.581, "c": 10.913}, "sites": [["Sr", "2c", 0.25, 0.25, 0.2398], ["Au", "2a", 0.75, 0.25, 0], ["Au", "2c", 0.25, 0.25, 0.6575], ["In", "2b", 0.75, 0.25, 0.5], ["Al", "2c", 0.25, 0.25, 0.8881]], "relaxed_in": "r²SCAN", "starting_structure": "a calculated one from the Open Quantum Materials Database", "slab": {"atoms": 30, "thickness_A": 13.7, "surface_cell": {"a": 4.58, "b": 10.91, "gamma": 90.0}}}, "values": {"surface_energy_J_per_m2": 0.85, "work_function_eV": 3.83, "tensile_surface_stress_averaged_over_directions_N_per_m": 0.9, "outer_atoms_move_out_from_slab_middle_A": {"Sr": -0.08, "Au": -0.15, "In": 0.13, "Al": 0.13}}, "ground_state": {"method": "r²SCAN", "program": "dft", "energy_above_hull_meV_per_atom": 0, "magnetic_order": "none"}, "run_times": {"this_property": ["The learned potential PET-OMat, first guess at the structure, which DFT may not use (10 atoms): 8 s on 4 vCPUs (AMD EPYC).", "The learned potential PET-OMat, screening and relaxations of candidate slabs, 3 runs (at most 112 atoms): from 24 s (1 face) to 6.2 min (13 faces) on 16 vCPUs, summing to 7.4 min.", "r²SCAN relaxation in a fixed cell, 4 runs (cell with vacuum): from 12 s (10 atoms, 64 k-points, 4 steps) to 3.0 min (40 atoms, 18 k-points, 6 steps) on 16 vCPUs (Intel Xeon), summing to 5.0 min.", "r²SCAN single point, 7 runs: from 12 s (20 atoms, 486 k-points) to 44 s (40 atoms, 45 k-points, cell with vacuum) on 16 vCPUs, summing to 2.8 min.", "r²SCAN single point (10 atoms, 144 k-points, cell with vacuum): 41 s on 4 vCPUs (Intel Xeon).", "Together these used 4.1 vCPU-hours.", "These runs were for 4 cuts of its faces together."]}}